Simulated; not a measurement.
{"formula": "Th2Tl", "space_group": "I4/mcm", "property": "phonon-limited electrical resistivity", "method": {"name": "Harmonic phonons and their coupling to the electrons by linear response in PBEsol, with spin–orbit coupling, and then the Boltzmann equation, whose result our own script scales to the converged plasma energy", "program": "dft", "known_error": "In our tests on 16 heavy metals it gave 0.6 to 1.3 times the measured resistivities, and typically 0.85 times."}, "notes": ["The mesh of phonons stands for a supercell 12 Å wide. The electrons' smearing of 0.4 eV, with which the phonons were calculated, can hide a weak charge-density wave. For the sums over the Fermi surface, the phonons and their coupling were interpolated onto a much denser mesh.", "The resistivity that is given without an axis is the inverse of the conductivity's mean over directions, the mean free path is a mean too, and the plasma energy a root mean square.", "The mean free path isn't scaled to the converged plasma energy, and its convergence with the mesh for the Fermi surface wasn't checked. With an eighth of the points on the mesh for the Fermi surface, the resistivity comes out within 1%, and the wire's differs by under 1%. The full mesh's density of states is within 3% of the converged one. The phonons' own mesh wasn't refined.", "In our tests on 19 superconductors, which were without spin–orbit coupling, λ in PBEsol missed the value inferred from experiment by a factor of 1.4 on average.", "It's in PBEsol since we don't run r²SCAN's linear response with spin–orbit coupling."], "caution": "Some of these results are doubtful; see the notes after them.", "structure": {"cell": {"a": 7.789, "c": 6.18}, "sites": [["Th", "8h", 0.1516, 0.6516, 0], ["Tl", "4a", 0, 0, 0.25]], "relaxed_in": "r²SCAN", "starting_structure": "a calculated one from the Materials Project"}, "values": {"resistivity_300K_microohm_cm": 51, "resistivity_by_axis_300K_microohm_cm": {"a": 65, "c": 36}, "resistivity_rise_300K_percent_per_K": 0.34, "resistivity_77K_microohm_cm": 12, "resistivity_of_8nm_wire_along_best_of_three_axes_300K_microohm_cm": 51, "current_weighted_mean_free_path_300K_nm": 4.4, "drude_lifetime_300K_fs": 11, "electronic_thermal_conductivity_by_wiedemann_franz_300K_W_per_m_K": 14, "plasma_energy_eV": 3.0, "plasma_energy_by_axis_eV": {"a": 2.6, "c": 3.6}, "root_mean_square_fermi_speed_1e6_m_per_s": 0.36, "states_of_both_spins_at_fermi_level_per_eV_per_atom": 0.8, "electron_phonon_coupling_lambda": 0.4, "transport_electron_phonon_coupling": 0.39, "phonon_energy_below_which_half_of_the_transport_coupling_lies_meV": 7.8, "phonon_energy_below_which_half_of_the_resistivity_at_77K_lies_meV": 7.6}, "ground_state": {"method": "r²SCAN", "program": "dft", "energy_above_hull_meV_per_atom": 3, "magnetic_order": "none"}, "notes_on_the_results": {"notes": ["The values aren't for the structure given, but for the one to which it relaxes again in PBEsol without spin–orbit coupling, where its volume is 4.5% smaller.", "In μΩ cm, the resistivity is 1207 times the transport coupling, λ_tr, over the square of the plasma energy in eV, times 0.99 for how fully 300 K excites the phonons, and times 0.97 for the rest: the current favours the states that scatter least, and the bands change within kT of the Fermi level. The rise with temperature and the value at 77 K are by Ziman's formula, which at 77 K lay 10 to 80% above the full Boltzmann equation in our tests.", "The wire is a square one along c, the best of three directions at right angles, whose walls scatter every electron diffusely. Wires in other directions may differ: in our two tests on cubic metals, they gave up to 7% more in NiAl, and about twice as much in ReO₃."]}, "run_times": {"this_property": ["PBEsol single point, 2 runs (6 atoms): 5 s (8×8×8 k-mesh) and 6 s (45 k-points) on 4 vCPUs.", "PBEsol relaxation (6 atoms, 192 k-points, 5 steps): 16 s on 4 vCPUs (Intel Xeon 6975P-C).", "PBEsol+SOC DFPT electron–phonon coupling with its ground state, Boltzmann resistivity and Eliashberg equations (6 atoms, 6×6×6 k-mesh, 2×2×2 q-mesh, 14×14×14 fine k- and q-mesh): 67 min on 60 vCPUs (Intel Xeon).", "Together these used 67 vCPU-hours."]}}